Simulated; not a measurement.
{"formula": "Cs2Au2Hg", "space_group": "C2/c", "property": "effective masses", "method": {"name": "r²SCAN without spin–orbit coupling or phonons, as the bare bands' conductivity masses, averaged over each edge's carriers at 300 K", "program": "The DFT code and BoltzTraP2 26.3.1", "known_error": "In our tests against HSE06 with spin–orbit coupling, r²SCAN's mean masses were 8% off for the electrons of 12 semiconductors and 13% off for the holes of nine, which were mostly too light."}, "notes": ["A carrier's mass is the harmonic mean over directions.", "The distance to the next band is the least at one k-point, among the states within 0.1 eV of the edge.", "Coordinates of k are in the reciprocal axes of the conventional cell.", "The remaining notes are on the crystal's structure and ground state.", "In an intermetallic compound, boride, carbide or silicide of a transition metal, the gap in r²SCAN can be too wide as well as too narrow."], "values": {"electron_mass_mₑ": 0.69, "electron_masses_by_direction_mₑ": {"along b": 0.57, "at 8° from the normal to the bc plane": 0.72, "at 8° from c": 0.81}, "electron_density_of_states_mass_mₑ": 2.0, "effective_density_of_conduction_states_at_300_K_per_cm3": 7.3e+19, "conduction_bottom_at": "near k = (0.91, 0.27, 0.2)", "distance_to_the_next_conduction_band_eV": 0.39, "hole_mass_mₑ": 0.49, "hole_masses_by_direction_mₑ": {"at 17° from [10−1]": 0.29, "along b": 0.55, "at 2° from [101]": 1.1}, "hole_density_of_states_mass_mₑ": 0.56, "effective_density_of_valence_states_at_300_K_per_cm3": 1.1e+19, "valence_top_at": "zone-boundary point k = (1, 0, 0)", "distance_to_the_next_valence_band_eV": 1.98}, "structure": {"cell": {"a": 12.162, "b": 6.654, "c": 9.507, "beta": 108.49}, "sites": [["Cs", "8f", 0.1467, 0.1443, 0.14], ["Au", "8f", 0.1447, 0.3613, 0.478], ["Hg", "4e", 0, 0.6396, 0.25]], "relaxed_in": "r²SCAN", "starting_structure": "a calculated one from the Alexandria database"}, "ground_state": {"method": "r²SCAN", "program": "dft", "energy_above_hull_meV_per_atom": 23, "magnetic_order": "none"}, "run_times": {"this_property": ["r²SCAN single point with band energies, 6 runs (10 atoms, 72 k-points): from 8 s (bands at 57 k-points) to 35 s (bands at 320 k-points) on 16 vCPUs (Intel Xeon), summing to 2.5 min.", "BoltzTraP2, band interpolation and Boltzmann transport (10 atoms, 3 bands, 691 irreducible k-points): 31 s on 4 vCPUs (AMD EPYC).", "Together these used 42 vCPU-minutes."]}}